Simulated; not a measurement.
{"formula": "Ca2MnAs2", "space_group": "Cmc2_1", "property": "band gap and magnetic moments under pressure", "method": {"name": "r²SCAN, from cells of slightly less and more volume with the shape and atoms relaxed, at 0 K", "program": "dft", "known_error": "In our tests of r²SCAN on nine mostly stiff crystals without moments, the gap's dE/d ln V was on average 1.0 eV from the measured one and its dE/dP 7 meV per GPa, though a soft crystal's error per GPa can be many times that, and those tests say nothing of a magnet's slopes."}, "notes": ["The remaining notes are on the crystal's structure and ground state.", "r²SCAN can choose the wrong magnetic order, or give one to a crystal that really has none."], "caution": "The crystal's structure or ground state is in some doubt; see the notes after the results.", "values": {"gap_slope_with_pressure_meV_per_GPa": -33.8, "gap_slope_with_log_volume_eV": 1.69, "least_direct_gap_slope_with_log_volume_eV": 1.7, "log_moment_slope_with_log_volume": 0.19, "hydrostatic_bulk_modulus_GPa": 50.1}, "structure": {"cell": {"a": 4.225, "b": 15.911, "c": 7.267}, "sites": [["Ca", "4a", 0, 0.0343, 0], ["Ca", "4a", 0, 0.2038, 0.3388], ["Mn", "4a", 0, 0.4058, 0.1506], ["As", "4a", 0, 0.1717, 0.7393], ["As", "4a", 0, 0.4387, 0.7953]], "relaxed_in": "r²SCAN", "starting_structure": "a calculated one from the Alexandria database"}, "ground_state": {"method": "r²SCAN", "program": "dft", "energy_above_hull_meV_per_atom": 0, "band_gap_eV": 1.32, "magnetic_order": "antiferromagnetic"}, "notes_on_the_results": {"notes": ["With 2% less and more volume (steps of 0.02 in ln V), and the shape and atoms relaxed, in the same magnetic order, the pressure changes by +1.04 and −0.96 GPa, which is a bulk modulus of 50.1 GPa. Each 1% of volume changes a by 0.23%, b by 0.31% and c by 0.46%.", "The r²SCAN gap changes by −35 meV when squeezed and by +33 meV when stretched, so dE/d ln V is 1.69 eV and dE/dP is −33.8 meV per GPa.", "The least direct gap changes by −35 meV when squeezed and by +33 meV when stretched, so its dE/d ln V is 1.70 eV and its dE/dP is −34.0 meV per GPa.", "The integral of the spin density's size, which is 0.94 μB per atom, changes by −0.39% when squeezed and by +0.38% when stretched, so d ln m/d ln V is 0.19.", "The remaining notes are on the crystal's structure and ground state.", "Without a U, the gap in r²SCAN of a compound with moments on an open d shell can be several times too narrow."]}, "run_times": {"this_property": ["r²SCAN relaxation in a fixed cell, 7 runs (20 atoms, 90 k-points, spin-polarised): from 1.7 min (2 steps) to 2.5 min (4 steps) on 16 vCPUs (AMD EPYC), summing to 15 min.", "r²SCAN single point with band energies, 3 runs (20 atoms, 90 k-points, bands at 48 k-points, spin-polarised): 70 to 96 s each on 16 vCPUs (AMD EPYC), summing to 4.3 min.", "Together these used 5.2 vCPU-hours."]}}